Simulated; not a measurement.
{"formula": "GeTe", "space_group": "R3m", "property": "point defect", "of": {"defect": "Si on Ge's site"}, "method": {"name": "HSE06 supercell at one k-point, with the atoms relaxed from where r²SCAN+rVV10 left them after a search in PBEsol, and corrected for its size, with r²SCAN+rVV10's changes of energy in a larger supercell of 100 atoms", "program": "VASP 6.6.1, with our DFT code for the band gap and the permittivities, and pydefect 0.10.1 for the correction", "known_error": "This sort of defect wasn't checked systematically, but donors' levels deeper than 0.1 eV were 0.3 eV from measured ones on average, and anion vacancies' 0.5 eV; those tests had no larger supercell and no relaxation in the hybrid. This method failed a later check on impurities in Ge, which was that check's only host with a gap under 1 eV. It missed 9 of 19 measured levels, and we allowed at most a fifth. With each missed one put at a band edge, it was off by 31% of the gap on average, and a guess of mid-gap by 24%. That leaves out 11 more, which it hadn't settled or hadn't been run for."}, "notes": ["Charges from +2 to −2 were calculated, in a supercell of 50 atoms whose images lie 10.8 Å apart. There, at one mean-value k-point, away from Γ, VASP relaxed 26 defect structures with PBEsol, and then, with r²SCAN+rVV10, the best at each charge that the defect held. A relaxation stops, often at its first step in the second functional, once it is predicted to gain under 4 meV more in the first or 8 meV in the second, and that gain is counted. One that runs out of steps may have up to 50 meV left. The size correction (after Kumagai and Oba) uses a static permittivity of 39 to 104 by axis.", "An electron that might trap itself beside it wasn't sought. Only the nearest neighbours are listed, so longer bonds may be left out.", "The remaining notes are on the crystal's structure and ground state.", "A real form can lie above another if it is made at high pressure or temperature. DFT can also misrank two forms, as r²SCAN puts rutile above anatase, and hcp Co above bcc.", "Without spin–orbit coupling, a narrow gap in r²SCAN+rVV10 of a compound of Sb, Te, Hg or Tl can be too wide as well as too narrow."], "caution": "The crystal's structure or ground state is in some doubt; see the notes after the results.", "structure": {"cell": {"a": 4.172, "c": 10.81}, "sites": [["Ge", "3a", 0, 0, 0], ["Te", "3a", 0, 0, 0.4677]], "relaxed_in": "r²SCAN+rVV10", "starting_structure": "a calculated one from the Materials Project"}, "values": {"host_band_gap_eV": 0.73, "stable_charges": [0], "transition_levels": []}, "ground_state": {"method": "r²SCAN+rVV10", "program": "our DFT code", "energy_above_hull_meV_per_atom": 24, "magnetic_order": "none"}, "notes_on_the_results": {"notes": ["VASP then relaxed the perfect cell and three of the defect's structures in HSE06, on the same lattice but without dispersion forces. The perfect cell's atoms moved by up to 0.01 Å, which gained 0.02 eV, and the defect's structures were given the same moves beforehand. The valence-band top is the perfect cell's highest level, moved by r²SCAN's step from its k-point to the true top, and the gap of 0.7 eV is HSE06's by our DFT code. These values leave out spin–orbit coupling, which narrows the ground state's gap by 0.08 eV.", "With r²SCAN+rVV10, VASP also relaxed the states that are stable or nearly so in a larger supercell, of 100 atoms whose images lie 14.0 Å apart, and corrected them likewise. That changed their energies by −0.01 eV at 0 and +0.03 eV at −1. HSE06 wasn't run in that cell, and its energies at those charges are given the same changes.", "The defect is neutral at every Fermi level, with no level found in the gap. No positive state was found to be stable in the gap. No negative state was found to be stable in the gap (though the crossing (0/−1) lies only 0.38 eV inside the conduction band).", "Counting from the valence-band top, the study from r²SCAN+rVV10's energies, in the same gap, has no level in the gap.", "At a charge of 0, it has 6 Te at 2.72 to 3.22 Å, where Ge had 6 Te at 2.80 to 3.24 Å.", "The defect's own relaxation in HSE06 gained 0.00 eV at 0, 0.01 eV at −1 and 0.03 eV at −2.", "The functionals r²SCAN+rVV10, HSE06 and DD-RSH-CAM agree that this defect stays neutral, with no donor or acceptor level. These results aren't independent: each hybrid starts from r²SCAN+rVV10's structures and spins and tries no other charge, and r²SCAN+rVV10 takes HSE06's band edges.", "Across a series of dopants on Ge's site in this crystal, r²SCAN+rVV10 and HSE06 agree on the trend of the levels that both give as values. Among 13 dopants, 33 pairs of those levels have the same charges and lie at least 5% of the gap apart in some functional, and both put 33 of these pairs in the same order. That leaves out any level that one of them doesn't settle, on which they may agree less. On whether a dopant can turn positive, negative, both or neither anywhere in the gap, they agree for 17 of the 21 whose stable charges both give. DD-RSH-CAM has too few of those levels to be compared.", "The remaining notes are on the crystal's structure and ground state.", "The crystal lies 24 meV per atom above another structure of this formula, one from Alexandria in space group R-3m, whose strongest bonds, judged by their lengths, form layers."]}, "run_times": {"this_property": ["Our DFT code, r²SCAN single point, 2 runs (2 atoms): 4 s (9×9×9 k-mesh) and 7 s (196 k-points) on 4 vCPUs (Intel Xeon).", "Our DFT code, r²SCAN single point with band energies, 4 runs (2 atoms): from 4 s (432 k-points, bands at 45 k-points) to 12 s (432 k-points, bands at 249 k-points) on 4 vCPUs, summing to 24 s.", "Our DFT code, HSE06 single point with band energies (2 atoms, 7×7×7 k-mesh, bands at 8 k-points): 24 s on 16 vCPUs (AMD EPYC).", "Our DFT code, r²SCAN DFPT Γ-point phonons, permittivity and Born charges with their ground state (2 atoms, 9×9×9 k-mesh, 18×18×18 k-mesh for the density and further k-points of its own for the field's response): 2.0 min on 4 vCPUs (AMD EPYC).", "pydefect, finite-size charge corrections, 28 runs: 1 to 6 s each on 4 vCPUs (AMD EPYC), summing to 82 s.", "Its runs, timed or not, include those on the perfect crystal, and the semilocal search for the defect's structures."]}}